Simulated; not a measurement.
{"formula": "C11H19Cl2NO3RuS2", "space_group": "P-1", "property": "relaxed structure and formation energy", "method": {"name": "r²SCAN+rVV10", "program": "dft", "known_error": "On molecular and organic crystals with hydrogen in our tests, none with a Hubbard U, it put 14 formation energies 0.1 eV per atom below their measured enthalpies, and made volumes 5% too small, on average. Its competing phases and elements may have used any of our builds. Put on one zero, their energies agreed within 0.13 meV per atom in nine of ten, but about one magnetic run in fifty ended in another state."}, "notes": ["The hull is built from a list of measured and predicted phases of these elements, in the same method. Most of those were relaxed by a learned potential and then loosely by DFT, which in a few left the potential's cell as it was.", "In our tests the cohesive energies of 22 transition metals missed by 0.4 eV per atom on average, and a compound carries its elements' errors in proportion.", "The formation energy leaves out zero-point energy, which matters with so much hydrogen.", "The cohesive energy is relative to free atoms, and not to free molecules.", "An organic compound can lie far above the hull and still keep, since its bonds change only over high barriers.", "The groups are judged by their atoms' distances, and leave out bonds to metals.", "A label such as H1 counts that element's sites, in the structure's order.", "Our list of phases has no other structure of this formula, so none was compared."], "caution": "Some of these results are doubtful; see the notes after them.", "values": {"formation_energy_eV_per_atom": -0.307, "energy_above_hull_meV_per_atom": 217, "cohesive_energy_eV_per_atom": 4.36, "band_gap_eV": 1.25, "gap_is_direct": false, "least_direct_gap_eV": 1.29, "density_g_per_cm3": 1.82, "volume_Å3_per_atom": 10.51, "magnetic_order": "none", "covalent_groups_of_non_metals_per_formula_unit": {"C7H7NO": 1, "C2H6OS": 2}, "dimensions_of_bonding": 0, "is_polar": false, "nearest_neighbours_Å": {"H–C": 1.08, "C–O": 1.25, "N–C": 1.33, "O–S": 1.49, "Ru–O": 2.07, "Ru–Cl": 2.39}, "neighbours": {"N": "2 C at 1.33 and 1.36 Å (118° apart) and 1 Ru at 2.12 Å", "H1, H2, H3, H4, H5, H6, H7, H8, H9, H10, H11, H12, H13, H14, H15, H16, H17, H18 and H19": "1 C at 1.08 to 1.10 Å", "Ru": "1 O at 2.07 Å, 1 N at 2.12 Å, 2 S at 2.23 and 2.24 Å and 2 Cl at 2.39 and 2.42 Å [RuONS₂Cl₂ octahedron, angles 77 to 102°]", "C1": "1 H at 1.08 Å, 1 N at 1.33 Å and 1 C at 1.39 Å (N–C–C 122°)", "C2, C4 and C6": "1 H at 1.08 to 1.09 Å and 2 C at 1.39 Å (C–C–C 118 to 120°)", "C3, C5, C8 and C10": "3 H at 1.09 Å and 1 S at 1.78 to 1.79 Å", "C7": "1 N at 1.36 Å and 2 C at 1.39 and 1.46 Å", "C9": "1 O at 1.25 Å and 2 C at 1.46 and 1.48 Å", "C11": "3 H (2 at 1.09 and 1 at 1.10 Å) and 1 C at 1.48 Å", "O1 and O2": "1 S at 1.49 Å", "O3": "1 C at 1.25 Å and 1 Ru at 2.07 Å (C–O–Ru 118°)", "S1 and S2": "1 O at 1.49 Å, 2 C at 1.78 to 1.79 Å and 1 Ru at 2.23 to 2.24 Å", "Cl1 and Cl2": "1 Ru at 2.39 to 2.42 Å"}, "lowest_mixture_of_other_formulas": [{"formula": "(H3O)Cl·2H2O", "space_group": "Cc", "share_of_atoms": 0.282, "formation_energy_eV_per_atom": -1.036, "structure_is_from": "the Materials Project"}, {"formula": "CH4", "space_group": "I-43m", "share_of_atoms": 0.256, "formation_energy_eV_per_atom": -0.258, "structure_is_from": "the Materials Project"}, {"formula": "C", "share_of_atoms": 0.231}, {"formula": "NH4Cl", "space_group": "P-43m", "share_of_atoms": 0.154, "formation_energy_eV_per_atom": -0.706, "structure_is_from": "the Materials Project"}, {"formula": "RuS2", "space_group": "Pa-3", "share_of_atoms": 0.077, "formation_energy_eV_per_atom": -0.74, "structure_is_from": "the Materials Project"}], "energy_above_that_mixture_meV_per_atom": 217}, "structure": {"cell": {"a": 8, "b": 8.135, "c": 14.222, "alpha": 84.23, "beta": 80.31, "gamma": 64.07}, "sites": [["N", "2i", 0.1237, 0.1786, 0.1069], ["H", "2i", 0.0677, 0.3054, 0.6202], ["H", "2i", 0.0806, 0.1342, 0.8438], ["H", "2i", 0.0821, 0.6694, 0.5402], ["H", "2i", 0.1015, 0.5716, 0.8942], ["H", "2i", 0.1234, 0.6252, 0.2837], ["H", "2i", 0.1386, 0.5865, 0.0645], ["H", "2i", 0.1485, 0.496, 0.3942], ["H", "2i", 0.1825, 0.9171, 0.4652], ["H", "2i", 0.2526, 0.6605, 0.6101], ["H", "2i", 0.2696, 0.4526, 0.5652], ["H", "2i", 0.3274, 0.8826, 0.9261], ["H", "2i", 0.3569, 0.048, 0.5966], ["H", "2i", 0.359, 0.789, 0.3722], ["H", "2i", 0.3828, 0.0944, 0.7128], ["H", "2i", 0.4266, 0.8311, 0.4791], ["H", "2i", 0.3923, 0.3693, 0.8737], ["H", "2i", 0.3992, 0.8748, 0.6909], ["H", "2i", 0.4171, 0.2893, 0.9961], ["H", "2i", 0.4286, 0.6266, 0.069], ["Ru", "2i", 0.1876, 0.1749, 0.2458], ["C", "2i", 0.0104, 0.6891, 0.937], ["C", "2i", 0.0298, 0.7, 0.0314], ["C", "2i", 0.0513, 0.5795, 0.3448], ["C", "2i", 0.0923, 0.1462, 0.9174], ["C", "2i", 0.1763, 0.5886, 0.5915], ["C", "2i", 0.2289, 0.0055, 0.9633], ["C", "2i", 0.2412, 0.0254, 0.0575], ["C", "2i", 0.324, 0.8836, 0.4291], ["C", "2i", 0.3815, 0.8867, 0.1115], ["C", "2i", 0.4257, 0.9903, 0.6598], ["C", "2i", 0.49, 0.2971, 0.9246], ["O", "2i", 0.173, 0.4402, 0.7642], ["O", "2i", 0.2801, 0.215, 0.4585], ["O", "2i", 0.3886, 0.9273, 0.1925], ["S", "2i", 0.038, 0.5599, 0.6991], ["S", "2i", 0.3279, 0.0923, 0.3773], ["Cl", "2i", 0.0095, 0.9772, 0.7017], ["Cl", "2i", 0.378, 0.332, 0.1778]], "relaxed_in": "r²SCAN+rVV10", "before_relaxation": {"source": "a measured one from the Crystallography Open Database", "space_group": "P-1", "cell": {"a": 8.177, "b": 8.214, "c": 14.456, "alpha": 84.69, "beta": 81.13, "gamma": 63.53}, "sites": [["N", "2i", 0.1199, 0.1746, 0.1077], ["H", "2i", 0.0516, 0.3232, 0.6299], ["H", "2i", 0.0822, 0.1415, 0.8586], ["H", "2i", 0.0841, 0.6657, 0.5503], ["H", "2i", 0.094, 0.5917, 0.9034], ["H", "2i", 0.1102, 0.6151, 0.2876], ["H", "2i", 0.1216, 0.6089, 0.0569], ["H", "2i", 0.1345, 0.506, 0.3834], ["H", "2i", 0.1981, 0.9052, 0.447], ["H", "2i", 0.2376, 0.654, 0.6072], ["H", "2i", 0.2472, 0.4766, 0.5696], ["H", "2i", 0.3094, 0.9037, 0.9339], ["H", "2i", 0.3736, 0.0379, 0.6039], ["H", "2i", 0.3739, 0.7929, 0.378], ["H", "2i", 0.395, 0.0817, 0.7034], ["H", "2i", 0.3945, 0.8437, 0.4761], ["H", "2i", 0.4127, 0.3635, 0.8799], ["H", "2i", 0.4126, 0.8893, 0.6846], ["H", "2i", 0.4282, 0.2829, 0.9825], ["H", "2i", 0.434, 0.6405, 0.0655], ["Ru", "2i", 0.1845, 0.1697, 0.2448], ["C", "2i", 0.0106, 0.6945, 0.9364], ["C", "2i", 0.028, 0.704, 0.0288], ["C", "2i", 0.0489, 0.5738, 0.3397], ["C", "2i", 0.0911, 0.1485, 0.9214], ["C", "2i", 0.1662, 0.5939, 0.5948], ["C", "2i", 0.2267, 0.0079, 0.966], ["C", "2i", 0.2371, 0.0251, 0.0589], ["C", "2i", 0.3225, 0.8843, 0.4248], ["C", "2i", 0.3765, 0.8861, 0.1122], ["C", "2i", 0.4371, 0.9888, 0.6579], ["C", "2i", 0.4965, 0.2959, 0.9244], ["O", "2i", 0.1682, 0.4531, 0.7643], ["O", "2i", 0.2729, 0.2107, 0.4543], ["O", "2i", 0.3841, 0.9218, 0.1916], ["S", "2i", 0.0363, 0.5672, 0.7007], ["S", "2i", 0.3245, 0.089, 0.3754], ["Cl", "2i", 0.0059, 0.9798, 0.7056], ["Cl", "2i", 0.3709, 0.318, 0.1767]]}}, "measured": ["Measured at 298 K: a = 8.177 Å, b = 8.214 Å, c = 14.456 Å, α = 84.69°, β = 81.13° and γ = 63.53° (Pal and Pal, Acta Crystallographica C, 2002; COD 2012683). The relaxed volume is 4.5% smaller. In the measured cell, the relaxed fractional coordinates put every atom but H within 0.16 Å of its measured place, and every H within 0.28 Å. A measured place of H is often rough, above all where it was found with X-rays, which hardly see H and put it too near the atom that it is bonded to."], "notes_on_the_results": {"notes": ["DFT reaches this structure both by itself and after a learned potential has taken the relaxation's first steps. No distortion of lower symmetry was looked for, except any that an order of spins or orbitals brings, so the crystal may be unstable against one.", "The strongest bonds, judged by their lengths, form separate RuC₁₁O₃NH₁₉S₂Cl₂ groups, and the shortest contact between those is H–H at 2.17 Å. Between atoms other than H it is C–O at 3.27 Å.", "The formation energy is relative to N₂ molecules, H₂ molecules, hcp Ru, graphite, O₂ molecules, orthorhombic S₈ and Cl₂ molecules.", "No moments survive from a start with parallel spins.", "The band gap is indirect, from a point near k = (0.22, 0, −0.23) to the zone-boundary point k = (0.5, 0.5, 0). The least direct gap lies at the zone-boundary point k = (0.5, 0.5, 0). Here k is in the reciprocal axes of the conventional cell.", "In our tests on crystals of molecules, so narrow a gap in r²SCAN+rVV10 was typically 25 to 40% narrower than HSE06's."]}, "run_times": {"relaxation_and_ground_state": ["The learned potential PET-MAD, first guess at the structure, which DFT may not use (78 atoms): 48 s on 4 vCPUs (AMD EPYC).", "r²SCAN+rVV10 single point, 2 runs (78 atoms, 18 k-points, spin-polarised): 20 to 41 s each on 16 vCPUs.", "r²SCAN+rVV10 relaxation, 3 runs (78 atoms): from 29 s (60 k-points, 2 steps) to 2.3 min (18 k-points, 13 steps) on 16 vCPUs, summing to 3.7 min.", "r²SCAN+rVV10 single point with band energies, 3 runs (78 atoms, 18 k-points): from 25 s (bands at 15 k-points) to 61 s (bands at 96 k-points) on 16 vCPUs (Intel Xeon), summing to 2.2 min.", "Together these used 1.9 vCPU-hours."]}}